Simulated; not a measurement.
{"material": "amorphous Al₀.₆Zr₀.₄O₁.₇ on GaN", "family": "amorphous insulators on GaN and silicon carbide", "design": {"channel": "GaN", "host": "Al", "guest": "Zr", "share": 0.4, "nitrogen": 0}, "what": "one periodic stack of amorphous Al₀.₆Zr₀.₄O₁.₇ and GaN(0001), with two interfaces", "formula": "Al26Ga120Zr17H18N120O82", "method": "Quenched from the melt with the learned potential PET-MAD, and partly relaxed in r²SCAN with the channel's inner planes held. The barriers use this stack's line-up, HSE06 edges for the channel, and dielectric-dependent PBE0 edges for the vibrating glass. The channel is two mirrored halves, whose backs are capped with hydrogen and face each other across a gap.", "check_against_measurements": {"summary": "Barriers for holes were compared with 18 photoemission values from three groups, mostly of simple oxides on GaN. A change of insulator within one group's values was 0.63 eV off, against 1.03 eV for predicting no change, but among the metal oxides alone it was hardly better than predicting no change. Barriers for electrons failed the same check (1.6 eV off, no better than no change), and oxynitrides, the interface's own dipole and the other properties are unchecked.", "properties": {"barrier for holes": {"bar": "missed, with an error in a change of 0.63 eV, where 0.5 was allowed and predicting no change gives 1.03", "least_change_taken_as_resolved": "0.65 eV"}}, "failed": {"barrier for electrons": "an error in a change of 1.63 eV, against a bar of 0.50 and 1.60 for predicting no change"}}, "known_limit": "Against 12 measured cases on GaN and SiC, ten of this method's conduction edges were within about 0.8 eV, as often high as low. MgO's was about 3 eV too low, and that of an oxide of Al and Ti 1.5 eV too high. So a change in the barrier for electrons between insulators was no better than predicting none.", "caveats": ["By our own rule, a cell is partly crystallised if its cations' strongest Bragg peak is over half a perfect crystal's. Glassy ones have 0.15 to 0.4 of it, and some lie between.", "The hybrid's gaps of these glasses can miss those of real films by about 2 eV either way. Silica's is 9.9 eV against a measured 8.9 (Afanas'ev and Stesmans, 2000), and MgO's barriers on GaN are 2.3 eV for holes and 0.1 for electrons, against a measured 1.2 and 2.8 (Supardan and colleagues, 2019)."], "against_photoemission": "This very pair wasn't compared. In the check's Al₂O₃ on GaN, the insulator's conduction edge over the channel's valence edge is 0.13 eV above the median of 3 series of measurements (whose values span 0.8 eV), and the barrier for holes is within 0.1 eV of the median of 2 series of measurements (whose values span 0.8 eV). In the check's Al₀.₆₄Ti₀.₃₆O₁.₆₈ on GaN, the insulator's conduction edge over the channel's valence edge is 1.55 eV above one group's measured value, and the barrier for holes is 0.66 eV above one group's measured value. This design may miss by another amount.", "quench_ps": 13.8, "partly_crystallised": false, "strongest_bragg_peak_of_the_cations": 0.288, "barriers_ev": {"electrons": 2.868, "holes": 0.617}, "r2scan_gap_at_one_k_point_ev": 2.074, "largest_force_left_ev_angstrom": 0.091, "structure_from_learned_potential": {"lattice_angstrom": [[9.567, 5.524, 0.0], [-9.567, 5.524, 0.0], [0.0, 0.0, 46.202]], "sites_fractional": [["Ga", 0.9975, 0.4968, 0.6065], ["Ga", 0.1651, 0.8331, 0.6086], ["Ga", 0.9998, 0.9997, 0.6062], ["Ga", 0.1724, 0.339, 0.6076], ["Ga", 0.33, 0.6683, 0.6064], ["Ga", 0.3345, 0.1665, 0.6072], ["Ga", 0.5007, 0.5055, 0.6076], ["Ga", 0.6722, 0.8358, 0.6038], ["Ga", 0.4996, 0.9986, 0.6053], ["Ga", 0.6667, 0.3321, 0.6068], ["Ga", 0.8317, 0.6618, 0.6063], ["Ga", 0.8356, 0.1644, 0.607], ["N", 0.1624, 0.6663, 0.5935], ["N", 0.3327, 0.9997, 0.5927], ["N", 0.1694, 0.1698, 0.5941], ["N", 0.3357, 0.5044, 0.5931], ["N", 0.5011, 0.8326, 0.5931], ["N", 0.4993, 0.3364, 0.5944], ["N", 0.6669, 0.6648, 0.5921], ["N", 0.8375, 0.0031, 0.5915], ["N", 0.6689, 0.1653, 0.5934], ["N", 0.832, 0.4966, 0.5925], ["N", 0.9975, 0.8308, 0.5935], ["N", 0.0022, 0.332, 0.5934], ["Ga", 0.1657, 0.6669, 0.5512], ["Ga", 0.3326, 0.9997, 0.5509], ["Ga", 0.1673, 0.1675, 0.5514], ["Ga", 0.3338, 0.5005, 0.551], ["Ga", 0.4999, 0.8331, 0.5506], ["Ga", 0.4998, 0.3339, 0.5515], ["Ga", 0.6666, 0.6657, 0.5505], ["Ga", 0.8345, 0.0011, 0.5501], ["Ga", 0.6675, 0.1666, 0.551], ["Ga", 0.8333, 0.4996, 0.5507], ["Ga", 0.9998, 0.8328, 0.5512], ["Ga", 0.0004, 0.333, 0.5512], ["N", 0.0, 0.5, 0.5372], ["N", 0.1667, 0.8333, 0.5372], ["N", 0.0, 0.0, 0.5372], ["N", 0.1667, 0.3333, 0.5372], ["N", 0.3333, 0.6667, 0.5372], ["N", 0.3333, 0.1667, 0.5372], ["N", 0.5, 0.5, 0.5372], ["N", 0.6667, 0.8333, 0.5372], ["N", 0.5, 0.0, 0.5372], ["N", 0.6667, 0.3333, 0.5372], ["N", 0.8333, 0.6667, 0.5372], ["N", 0.8333, 0.1667, 0.5372], ["Ga", 0.0, 0.5, 0.4949], ["Ga", 0.1667, 0.8333, 0.4949], ["Ga", 0.0, 0.0, 0.4949], ["Ga", 0.1667, 0.3333, 0.4949], ["Ga", 0.3333, 0.6667, 0.4949], ["Ga", 0.3333, 0.1667, 0.4949], ["Ga", 0.5, 0.5, 0.4949], ["Ga", 0.6667, 0.8333, 0.4949], ["Ga", 0.5, 0.0, 0.4949], ["Ga", 0.6667, 0.3333, 0.4949], ["Ga", 0.8333, 0.6667, 0.4949], ["Ga", 0.8333, 0.1667, 0.4949], ["N", 0.1667, 0.6667, 0.481], ["N", 0.3333, 1.0, 0.481], ["N", 0.1667, 0.1667, 0.481], ["N", 0.3333, 0.5, 0.481], ["N", 0.5, 0.8333, 0.481], ["N", 0.5, 0.3333, 0.481], ["N", 0.6667, 0.6667, 0.481], ["N", 0.8333, 1.0, 0.481], ["N", 0.6667, 0.1667, 0.481], ["N", 0.8333, 0.5, 0.481], ["N", 0.0, 0.8333, 0.481], ["N", 1.0, 0.3333, 0.481], ["Ga", 0.1667, 0.6667, 0.4386], ["Ga", 0.3333, 1.0, 0.4386], ["Ga", 0.1667, 0.1667, 0.4386], ["Ga", 0.3333, 0.5, 0.4386], ["Ga", 0.5, 0.8333, 0.4386], ["Ga", 0.5, 0.3333, 0.4386], ["Ga", 0.6667, 0.6667, 0.4386], ["Ga", 0.8333, 1.0, 0.4386], ["Ga", 0.6667, 0.1667, 0.4386], ["Ga", 0.8333, 0.5, 0.4386], ["Ga", 0.0, 0.8333, 0.4386], ["Ga", 1.0, 0.3333, 0.4386], ["N", 0.0, 0.5, 0.4248], ["N", 0.1667, 0.8333, 0.4248], ["N", 0.0, 0.0, 0.4248], ["N", 0.1667, 0.3333, 0.4248], ["N", 0.3333, 0.6667, 0.4248], ["N", 0.3333, 0.1667, 0.4248], ["N", 0.5, 0.5, 0.4248], ["N", 0.6667, 0.8333, 0.4248], ["N", 0.5, 0.0, 0.4248], ["N", 0.6667, 0.3333, 0.4248], ["N", 0.8333, 0.6667, 0.4248], ["N", 0.8333, 0.1667, 0.4248], ["Ga", 0.0, 0.5, 0.3824], ["Ga", 0.1667, 0.8333, 0.3824], ["Ga", 0.0, 0.0, 0.3824], ["Ga", 0.1667, 0.3333, 0.3824], ["Ga", 0.3333, 0.6667, 0.3824], ["Ga", 0.3333, 0.1667, 0.3824], ["Ga", 0.5, 0.5, 0.3824], ["Ga", 0.6667, 0.8333, 0.3824], ["Ga", 0.5, 0.0, 0.3824], ["Ga", 0.6667, 0.3333, 0.3824], ["Ga", 0.8333, 0.6667, 0.3824], ["Ga", 0.8333, 0.1667, 0.3824], ["N", 0.1667, 0.6667, 0.3686], ["N", 0.3333, 1.0, 0.3686], ["N", 0.1667, 0.1667, 0.3686], ["N", 0.3333, 0.5, 0.3686], ["N", 0.5, 0.8333, 0.3686], ["N", 0.5, 0.3333, 0.3686], ["N", 0.6667, 0.6667, 0.3686], ["N", 0.8333, 1.0, 0.3686], ["N", 0.6667, 0.1667, 0.3686], ["N", 0.8333, 0.5, 0.3686], ["N", 0.0, 0.8333, 0.3686], ["N", 1.0, 0.3333, 0.3686], ["H", 0.3333, 1.0, 0.3465], ["H", 0.1667, 0.1667, 0.3465], ["H", 0.3333, 0.5, 0.3465], ["H", 0.5, 0.8333, 0.3465], ["H", 0.6667, 0.6667, 0.3465], ["H", 0.6667, 0.1667, 0.3465], ["H", 0.8333, 0.5, 0.3465], ["H", 0.0, 0.8333, 0.3465], ["H", 1.0, 0.3333, 0.3465], ["Ga", 0.9985, 0.5063, 0.9998], ["Ga", 0.166, 0.8386, 0.0001], ["Ga", 0.9993, 0.0016, 0.9984], ["Ga", 0.1661, 0.3343, 0.9984], ["Ga", 0.3345, 0.6767, 0.9986], ["Ga", 0.335, 0.1713, 0.0013], ["Ga", 0.4942, 0.4991, 0.0015], ["Ga", 0.6606, 0.8322, 0.0006], ["Ga", 0.5039, 0.0097, 0.0023], ["Ga", 0.6718, 0.3418, 0.0021], ["Ga", 0.8256, 0.6687, 0.0009], ["Ga", 0.8333, 0.1717, 0.0013], ["N", 0.1659, 0.6712, 0.0135], ["N", 0.3326, 0.0034, 0.0141], ["N", 0.1649, 0.1657, 0.0139], ["N", 0.3298, 0.5063, 0.0131], ["N", 0.499, 0.84, 0.0144], ["N", 0.502, 0.3371, 0.0151], ["N", 0.6608, 0.6669, 0.0151], ["N", 0.8316, 0.9998, 0.013], ["N", 0.6702, 0.175, 0.0156], ["N", 0.835, 0.5072, 0.0147], ["N", 0.9959, 0.8343, 0.0131], ["N", 0.0028, 0.3407, 0.0132], ["Ga", 0.1669, 0.6671, 0.0558], ["Ga", 0.333, 0.0003, 0.0564], ["Ga", 0.1661, 0.1663, 0.056], ["Ga", 0.3323, 0.501, 0.0556], ["Ga", 0.4996, 0.8335, 0.0564], ["Ga", 0.5004, 0.3339, 0.0569], ["Ga", 0.6659, 0.6666, 0.0567], ["Ga", 0.8334, 0.9995, 0.0558], ["Ga", 0.6675, 0.1678, 0.0571], ["Ga", 0.8341, 0.501, 0.0567], ["Ga", 0.9996, 0.8338, 0.0558], ["Ga", 0.0013, 0.3349, 0.0557], ["N", 0.0, 0.5, 0.0701], ["N", 0.1667, 0.8333, 0.0701], ["N", 0.0, 0.0, 0.0701], ["N", 0.1667, 0.3333, 0.0701], ["N", 0.3333, 0.6667, 0.0701], ["N", 0.3333, 0.1667, 0.0701], ["N", 0.5, 0.5, 0.0701], ["N", 0.6667, 0.8333, 0.0701], ["N", 0.5, 0.0, 0.0701], ["N", 0.6667, 0.3333, 0.0701], ["N", 0.8333, 0.6667, 0.0701], ["N", 0.8333, 0.1667, 0.0701], ["Ga", 0.0, 0.5, 0.1124], ["Ga", 0.1667, 0.8333, 0.1124], ["Ga", 0.0, 0.0, 0.1124], ["Ga", 0.1667, 0.3333, 0.1124], ["Ga", 0.3333, 0.6667, 0.1124], ["Ga", 0.3333, 0.1667, 0.1124], ["Ga", 0.5, 0.5, 0.1124], ["Ga", 0.6667, 0.8333, 0.1124], ["Ga", 0.5, 0.0, 0.1124], ["Ga", 0.6667, 0.3333, 0.1124], ["Ga", 0.8333, 0.6667, 0.1124], ["Ga", 0.8333, 0.1667, 0.1124], ["N", 0.1667, 0.6667, 0.1263], ["N", 0.3333, 1.0, 0.1263], ["N", 0.1667, 0.1667, 0.1263], ["N", 0.3333, 0.5, 0.1263], ["N", 0.5, 0.8333, 0.1263], ["N", 0.5, 0.3333, 0.1263], ["N", 0.6667, 0.6667, 0.1263], ["N", 0.8333, 1.0, 0.1263], ["N", 0.6667, 0.1667, 0.1263], ["N", 0.8333, 0.5, 0.1263], ["N", 0.0, 0.8333, 0.1263], ["N", 1.0, 0.3333, 0.1263], ["Ga", 0.1667, 0.6667, 0.1686], ["Ga", 0.3333, 1.0, 0.1686], ["Ga", 0.1667, 0.1667, 0.1686], ["Ga", 0.3333, 0.5, 0.1686], ["Ga", 0.5, 0.8333, 0.1686], ["Ga", 0.5, 0.3333, 0.1686], ["Ga", 0.6667, 0.6667, 0.1686], ["Ga", 0.8333, 1.0, 0.1686], ["Ga", 0.6667, 0.1667, 0.1686], ["Ga", 0.8333, 0.5, 0.1686], ["Ga", 0.0, 0.8333, 0.1686], ["Ga", 1.0, 0.3333, 0.1686], ["N", 0.0, 0.5, 0.1825], ["N", 0.1667, 0.8333, 0.1825], ["N", 0.0, 0.0, 0.1825], ["N", 0.1667, 0.3333, 0.1825], ["N", 0.3333, 0.6667, 0.1825], ["N", 0.3333, 0.1667, 0.1825], ["N", 0.5, 0.5, 0.1825], ["N", 0.6667, 0.8333, 0.1825], ["N", 0.5, 0.0, 0.1825], ["N", 0.6667, 0.3333, 0.1825], ["N", 0.8333, 0.6667, 0.1825], ["N", 0.8333, 0.1667, 0.1825], ["Ga", 0.0, 0.5, 0.2249], ["Ga", 0.1667, 0.8333, 0.2249], ["Ga", 0.0, 0.0, 0.2249], ["Ga", 0.1667, 0.3333, 0.2249], ["Ga", 0.3333, 0.6667, 0.2249], ["Ga", 0.3333, 0.1667, 0.2249], ["Ga", 0.5, 0.5, 0.2249], ["Ga", 0.6667, 0.8333, 0.2249], ["Ga", 0.5, 0.0, 0.2249], ["Ga", 0.6667, 0.3333, 0.2249], ["Ga", 0.8333, 0.6667, 0.2249], ["Ga", 0.8333, 0.1667, 0.2249], ["N", 0.1667, 0.6667, 0.2387], ["N", 0.3333, 1.0, 0.2387], ["N", 0.1667, 0.1667, 0.2387], ["N", 0.3333, 0.5, 0.2387], ["N", 0.5, 0.8333, 0.2387], ["N", 0.5, 0.3333, 0.2387], ["N", 0.6667, 0.6667, 0.2387], ["N", 0.8333, 1.0, 0.2387], ["N", 0.6667, 0.1667, 0.2387], ["N", 0.8333, 0.5, 0.2387], ["N", 0.0, 0.8333, 0.2387], ["N", 1.0, 0.3333, 0.2387], ["H", 0.3333, 1.0, 0.2608], ["H", 0.1667, 0.1667, 0.2608], ["H", 0.3333, 0.5, 0.2608], ["H", 0.5, 0.8333, 0.2608], ["H", 0.6667, 0.6667, 0.2608], ["H", 0.6667, 0.1667, 0.2608], ["H", 0.8333, 0.5, 0.2608], ["H", 0.0, 0.8333, 0.2608], ["H", 1.0, 0.3333, 0.2608], ["Zr", 0.358, 0.5623, 0.6749], ["O", 0.9951, 0.9884, 0.9573], ["Al", 0.3602, 0.0836, 0.8977], ["O", 0.2457, 0.7604, 0.8556], ["Al", 0.8814, 0.6848, 0.8878], ["O", 0.2542, 0.4126, 0.7467], ["O", 0.195, 0.384, 0.6471], ["Al", 0.0749, 0.9439, 0.773], ["O", 0.3804, 0.2043, 0.9618], ["O", 0.3323, 0.3521, 0.9072], ["O", 0.5099, 0.5546, 0.6479], ["O", 0.1253, 0.9793, 0.6978], ["Zr", 0.909, 0.0978, 0.9346], ["Al", 0.5324, 0.2007, 0.9488], ["Zr", 0.7093, 0.4471, 0.7903], ["Zr", 0.6538, 0.8287, 0.8795], ["Al", 0.0392, 0.3279, 0.8305], ["O", 0.9696, 0.7637, 0.9189], ["Al", 0.0766, 0.6417, 0.8404], ["O", 0.0986, 0.947, 0.8436], ["O", 0.548, 0.411, 0.8693], ["O", 0.1274, 0.7408, 0.8071], ["Zr", 0.1717, 0.1537, 0.8267], ["O", 0.7228, 0.8411, 0.6417], ["O", 0.3238, 0.7235, 0.9597], ["O", 0.1811, 0.3044, 0.9605], ["O", 0.7029, 0.8179, 0.8128], ["Zr", 0.2859, 0.9328, 0.828], ["O", 0.989, 0.5527, 0.9601], ["O", 0.9641, 0.6305, 0.6953], ["O", 0.7697, 0.6334, 0.9614], ["O", 0.5317, 0.6431, 0.856], ["Al", 0.5, 0.1551, 0.6606], ["O", 0.0536, 0.4795, 0.841], ["Zr", 0.4634, 0.5339, 0.7547], ["O", 0.3376, 0.1463, 0.6483], ["O", 0.3658, 0.3067, 0.822], ["O", 0.1665, 0.4646, 0.6986], ["Al", 0.2831, 0.6713, 0.8838], ["O", 0.0218, 0.0074, 0.6463], ["Al", 0.1692, 0.0039, 0.6611], ["O", 0.9403, 0.6648, 0.8535], ["O", 0.5166, 0.1393, 0.6969], ["Al", 0.6516, 0.3585, 0.8894], ["O", 0.0114, 0.1666, 0.6938], ["O", 0.4082, 0.9673, 0.9127], ["O", 0.4801, 0.9994, 0.8192], ["O", 0.6128, 0.7848, 0.9622], ["O", 0.3734, 0.114, 0.8589], ["O", 0.6289, 0.757, 0.7494], ["Zr", 0.157, 0.2144, 0.7269], ["Zr", 0.0087, 0.3298, 0.6699], ["O", 0.6114, 0.2851, 0.8169], ["Al", 0.176, 0.3387, 0.8901], ["O", 0.5324, 0.0514, 0.963], ["O", 0.4515, 0.584, 0.7935], ["O", 0.022, 0.2454, 0.9092], ["Al", 0.9474, 0.1481, 0.7881], ["Al", 0.3342, 0.3267, 0.9449], ["O", 0.9641, 0.0261, 0.8121], ["O", 0.7974, 0.0371, 0.7665], ["O", 0.6895, 0.3536, 0.9608], ["O", 0.1114, 0.2565, 0.8562], ["Al", 0.5765, 0.6423, 0.8202], ["Al", 0.6202, 0.6417, 0.9467], ["Zr", 0.6744, 0.1351, 0.8354], ["O", 0.1035, 0.8257, 0.7526], ["O", 0.851, 0.3174, 0.6965], ["Al", 0.4847, 0.2834, 0.8412], ["O", 0.8456, 0.1792, 0.9624], ["Al", 0.6845, 0.6808, 0.6593], ["O", 0.9602, 0.4564, 0.6456], ["Al", 0.826, 0.5237, 0.9444], ["Al", 0.3995, 0.8455, 0.6676], ["O", 0.1127, 0.2822, 0.8009], ["Al", 0.7551, 0.8618, 0.7763], ["Zr", 0.8137, 0.4732, 0.6752], ["O", 0.9007, 0.5299, 0.7792], ["O", 0.5197, 0.2363, 0.9128], ["Zr", 0.7872, 0.1699, 0.7321], ["O", 0.3048, 0.8393, 0.6974], ["O", 0.1699, 0.8564, 0.6475], ["O", 0.8614, 0.1461, 0.6469], ["O", 0.1603, 0.6466, 0.9094], ["O", 0.29, 0.5143, 0.8801], ["O", 0.6937, 0.2579, 0.8679], ["O", 0.6537, 0.4409, 0.6993], ["Al", 0.4625, 0.5101, 0.8845], ["O", 0.5952, 0.6288, 0.9097], ["O", 0.896, 0.8198, 0.7808], ["Zr", 0.8984, 0.8206, 0.8287], ["O", 0.3186, 0.6866, 0.646], ["O", 0.987, 0.2884, 0.7456], ["O", 0.4755, 0.5859, 0.7102], ["O", 0.6872, 0.9886, 0.8572], ["O", 0.6461, 0.3046, 0.6461], ["O", 0.6718, 0.2407, 0.7501], ["Zr", 0.5421, 0.2834, 0.7248], ["Zr", 0.1251, 0.8007, 0.7098], ["O", 0.8652, 0.2153, 0.8146], ["O", 0.1601, 0.8429, 0.9599], ["O", 0.4582, 0.7724, 0.8971], ["O", 0.2049, 0.0508, 0.9135], ["O", 0.7263, 0.9889, 0.7074], ["O", 0.4881, 0.9984, 0.6458], ["O", 0.4784, 0.4849, 0.961], ["O", 0.3456, 0.2495, 0.7218], ["O", 0.1446, 0.6169, 0.7465], ["O", 0.753, 0.7788, 0.6914], ["Al", 0.1279, 0.4609, 0.7373], ["O", 0.787, 0.5082, 0.9066], ["Zr", 0.8546, 0.9876, 0.6737], ["Al", 0.1552, 0.6888, 0.9442], ["Al", 0.0669, 0.6694, 0.7724], ["O", 0.2245, 0.0279, 0.7957], ["O", 0.8194, 0.7955, 0.8713], ["O", 0.7133, 0.9596, 0.9174], ["Zr", 0.5001, 0.8843, 0.9337], ["Al", 0.0873, 0.9188, 0.9356], ["O", 0.7904, 0.6166, 0.6456], ["Al", 0.6163, 0.7865, 0.7116], ["O", 0.7045, 0.5878, 0.8157], ["O", 0.5714, 0.4334, 0.7594], ["O", 0.5012, 0.78, 0.683], ["O", 0.0626, 0.0807, 0.7569]]}, "structure_after_r2scan": {"lattice_angstrom": [[9.567, 5.524, 0.0], [-9.567, 5.524, 0.0], [0.0, 0.0, 46.202]], "sites_fractional": [["Ga", 0.9989, 0.4935, 0.6072], ["Ga", 0.1655, 0.8307, 0.6088], ["Ga", 0.0009, 0.9976, 0.6062], ["Ga", 0.1739, 0.3366, 0.608], ["Ga", 0.3317, 0.6659, 0.6071], ["Ga", 0.3374, 0.1648, 0.6074], ["Ga", 0.5018, 0.5033, 0.6078], ["Ga", 0.6733, 0.8326, 0.6041], ["Ga", 0.5006, 0.9953, 0.6056], ["Ga", 0.6684, 0.3299, 0.607], ["Ga", 0.8333, 0.659, 0.6065], ["Ga", 0.8367, 0.1621, 0.6076], ["N", 0.164, 0.6641, 0.594], ["N", 0.3339, 0.9973, 0.5929], ["N", 0.1717, 0.1679, 0.5942], ["N", 0.3368, 0.5025, 0.5933], ["N", 0.5023, 0.83, 0.5933], ["N", 0.5012, 0.3346, 0.5945], ["N", 0.6684, 0.6622, 0.5922], ["N", 0.8383, 0.0007, 0.5917], ["N", 0.6698, 0.1626, 0.5935], ["N", 0.834, 0.4941, 0.5928], ["N", 0.9984, 0.8286, 0.5935], ["N", 0.0037, 0.3294, 0.5935], ["Ga", 0.1658, 0.6667, 0.5515], ["Ga", 0.3327, 0.9994, 0.5511], ["Ga", 0.1676, 0.1675, 0.5515], ["Ga", 0.3339, 0.5003, 0.5512], ["Ga", 0.5, 0.8328, 0.5508], ["Ga", 0.5, 0.3338, 0.5516], ["Ga", 0.6668, 0.6654, 0.5506], ["Ga", 0.8346, 0.001, 0.5503], ["Ga", 0.6676, 0.1663, 0.5512], ["Ga", 0.8335, 0.4993, 0.5509], ["Ga", 0.9998, 0.8325, 0.5513], ["Ga", 0.0006, 0.3327, 0.5514], ["N", 0.0, 0.5, 0.5372], ["N", 0.1667, 0.8333, 0.5372], ["N", 0.0, 0.0, 0.5372], ["N", 0.1667, 0.3333, 0.5372], ["N", 0.3333, 0.6667, 0.5372], ["N", 0.3333, 0.1667, 0.5372], ["N", 0.5, 0.5, 0.5372], ["N", 0.6667, 0.8333, 0.5372], ["N", 0.5, 0.0, 0.5372], ["N", 0.6667, 0.3333, 0.5372], ["N", 0.8333, 0.6667, 0.5372], ["N", 0.8333, 0.1667, 0.5372], ["Ga", 0.0, 0.5, 0.4949], ["Ga", 0.1667, 0.8333, 0.4949], ["Ga", 0.0, 0.0, 0.4949], ["Ga", 0.1667, 0.3333, 0.4949], ["Ga", 0.3333, 0.6667, 0.4949], ["Ga", 0.3333, 0.1667, 0.4949], ["Ga", 0.5, 0.5, 0.4949], ["Ga", 0.6667, 0.8333, 0.4949], ["Ga", 0.5, 0.0, 0.4949], ["Ga", 0.6667, 0.3333, 0.4949], ["Ga", 0.8333, 0.6667, 0.4949], ["Ga", 0.8333, 0.1667, 0.4949], ["N", 0.1667, 0.6667, 0.481], ["N", 0.3333, 1.0, 0.481], ["N", 0.1667, 0.1667, 0.481], ["N", 0.3333, 0.5, 0.481], ["N", 0.5, 0.8333, 0.481], ["N", 0.5, 0.3333, 0.481], ["N", 0.6667, 0.6667, 0.481], ["N", 0.8333, 1.0, 0.481], ["N", 0.6667, 0.1667, 0.481], ["N", 0.8333, 0.5, 0.481], ["N", 0.0, 0.8333, 0.481], ["N", 1.0, 0.3333, 0.481], ["Ga", 0.1667, 0.6667, 0.4386], ["Ga", 0.3333, 1.0, 0.4386], ["Ga", 0.1667, 0.1667, 0.4386], ["Ga", 0.3333, 0.5, 0.4386], ["Ga", 0.5, 0.8333, 0.4386], ["Ga", 0.5, 0.3333, 0.4386], ["Ga", 0.6667, 0.6667, 0.4386], ["Ga", 0.8333, 1.0, 0.4386], ["Ga", 0.6667, 0.1667, 0.4386], ["Ga", 0.8333, 0.5, 0.4386], ["Ga", 0.0, 0.8333, 0.4386], ["Ga", 1.0, 0.3333, 0.4386], ["N", 0.0, 0.5, 0.4248], ["N", 0.1667, 0.8333, 0.4248], ["N", 0.0, 0.0, 0.4248], ["N", 0.1667, 0.3333, 0.4248], ["N", 0.3333, 0.6667, 0.4248], ["N", 0.3333, 0.1667, 0.4248], ["N", 0.5, 0.5, 0.4248], ["N", 0.6667, 0.8333, 0.4248], ["N", 0.5, 0.0, 0.4248], ["N", 0.6667, 0.3333, 0.4248], ["N", 0.8333, 0.6667, 0.4248], ["N", 0.8333, 0.1667, 0.4248], ["Ga", 0.0, 0.5, 0.3824], ["Ga", 0.1667, 0.8333, 0.3824], ["Ga", 0.0, 0.0, 0.3824], ["Ga", 0.1667, 0.3333, 0.3824], ["Ga", 0.3333, 0.6667, 0.3824], ["Ga", 0.3333, 0.1667, 0.3824], ["Ga", 0.5, 0.5, 0.3824], ["Ga", 0.6667, 0.8333, 0.3824], ["Ga", 0.5, 0.0, 0.3824], ["Ga", 0.6667, 0.3333, 0.3824], ["Ga", 0.8333, 0.6667, 0.3824], ["Ga", 0.8333, 0.1667, 0.3824], ["N", 0.1667, 0.6667, 0.3686], ["N", 0.3333, 1.0, 0.3686], ["N", 0.1667, 0.1667, 0.3686], ["N", 0.3333, 0.5, 0.3686], ["N", 0.5, 0.8333, 0.3686], ["N", 0.5, 0.3333, 0.3686], ["N", 0.6667, 0.6667, 0.3686], ["N", 0.8333, 1.0, 0.3686], ["N", 0.6667, 0.1667, 0.3686], ["N", 0.8333, 0.5, 0.3686], ["N", 0.0, 0.8333, 0.3686], ["N", 1.0, 0.3333, 0.3686], ["H", 0.3333, 1.0, 0.3465], ["H", 0.1667, 0.1667, 0.3465], ["H", 0.3333, 0.5, 0.3465], ["H", 0.5, 0.8333, 0.3465], ["H", 0.6667, 0.6667, 0.3465], ["H", 0.6667, 0.1667, 0.3465], ["H", 0.8333, 0.5, 0.3465], ["H", 0.0, 0.8333, 0.3465], ["H", 1.0, 0.3333, 0.3465], ["Ga", 0.9974, 0.505, 0.9998], ["Ga", 0.1651, 0.8362, 0.0001], ["Ga", 0.9981, 0.999, 0.9981], ["Ga", 0.1646, 0.3322, 0.9984], ["Ga", 0.3339, 0.6749, 0.9987], ["Ga", 0.3338, 0.1697, 0.0013], ["Ga", 0.4929, 0.4973, 0.0017], ["Ga", 0.6596, 0.8302, 0.0003], ["Ga", 0.503, 0.0081, 0.0017], ["Ga", 0.6717, 0.3415, 0.0013], ["Ga", 0.8241, 0.6666, 0.0009], ["Ga", 0.832, 0.1694, 0.0009], ["N", 0.1654, 0.6696, 0.0137], ["N", 0.3318, 0.0018, 0.014], ["N", 0.1635, 0.1635, 0.0139], ["N", 0.3286, 0.5044, 0.0132], ["N", 0.4987, 0.8391, 0.0142], ["N", 0.5014, 0.3357, 0.0151], ["N", 0.6597, 0.6654, 0.0151], ["N", 0.8311, 0.998, 0.0129], ["N", 0.6695, 0.1741, 0.0152], ["N", 0.8343, 0.506, 0.0147], ["N", 0.9952, 0.8326, 0.013], ["N", 0.0012, 0.3389, 0.0129], ["Ga", 0.1667, 0.6669, 0.0558], ["Ga", 0.333, 0.0001, 0.0563], ["Ga", 0.1658, 0.1659, 0.0559], ["Ga", 0.332, 0.5008, 0.0556], ["Ga", 0.4996, 0.8336, 0.0562], ["Ga", 0.5005, 0.3338, 0.0567], ["Ga", 0.6658, 0.6665, 0.0567], ["Ga", 0.8334, 0.9993, 0.0555], ["Ga", 0.6673, 0.1678, 0.0568], ["Ga", 0.8337, 0.5008, 0.0566], ["Ga", 0.9993, 0.8336, 0.0557], ["Ga", 0.001, 0.3347, 0.0555], ["N", 0.0, 0.5, 0.0701], ["N", 0.1667, 0.8333, 0.0701], ["N", 0.0, 0.0, 0.0701], ["N", 0.1667, 0.3333, 0.0701], ["N", 0.3333, 0.6667, 0.0701], ["N", 0.3333, 0.1667, 0.0701], ["N", 0.5, 0.5, 0.0701], ["N", 0.6667, 0.8333, 0.0701], ["N", 0.5, 0.0, 0.0701], ["N", 0.6667, 0.3333, 0.0701], ["N", 0.8333, 0.6667, 0.0701], ["N", 0.8333, 0.1667, 0.0701], ["Ga", 0.0, 0.5, 0.1124], ["Ga", 0.1667, 0.8333, 0.1124], ["Ga", 0.0, 0.0, 0.1124], ["Ga", 0.1667, 0.3333, 0.1124], ["Ga", 0.3333, 0.6667, 0.1124], ["Ga", 0.3333, 0.1667, 0.1124], ["Ga", 0.5, 0.5, 0.1124], ["Ga", 0.6667, 0.8333, 0.1124], ["Ga", 0.5, 0.0, 0.1124], ["Ga", 0.6667, 0.3333, 0.1124], ["Ga", 0.8333, 0.6667, 0.1124], ["Ga", 0.8333, 0.1667, 0.1124], ["N", 0.1667, 0.6667, 0.1263], ["N", 0.3333, 1.0, 0.1263], ["N", 0.1667, 0.1667, 0.1263], ["N", 0.3333, 0.5, 0.1263], ["N", 0.5, 0.8333, 0.1263], ["N", 0.5, 0.3333, 0.1263], ["N", 0.6667, 0.6667, 0.1263], ["N", 0.8333, 1.0, 0.1263], ["N", 0.6667, 0.1667, 0.1263], ["N", 0.8333, 0.5, 0.1263], ["N", 0.0, 0.8333, 0.1263], ["N", 1.0, 0.3333, 0.1263], ["Ga", 0.1667, 0.6667, 0.1686], ["Ga", 0.3333, 1.0, 0.1686], ["Ga", 0.1667, 0.1667, 0.1686], ["Ga", 0.3333, 0.5, 0.1686], ["Ga", 0.5, 0.8333, 0.1686], ["Ga", 0.5, 0.3333, 0.1686], ["Ga", 0.6667, 0.6667, 0.1686], ["Ga", 0.8333, 1.0, 0.1686], ["Ga", 0.6667, 0.1667, 0.1686], ["Ga", 0.8333, 0.5, 0.1686], ["Ga", 0.0, 0.8333, 0.1686], ["Ga", 1.0, 0.3333, 0.1686], ["N", 0.0, 0.5, 0.1825], ["N", 0.1667, 0.8333, 0.1825], ["N", 0.0, 0.0, 0.1825], ["N", 0.1667, 0.3333, 0.1825], ["N", 0.3333, 0.6667, 0.1825], ["N", 0.3333, 0.1667, 0.1825], ["N", 0.5, 0.5, 0.1825], ["N", 0.6667, 0.8333, 0.1825], ["N", 0.5, 0.0, 0.1825], ["N", 0.6667, 0.3333, 0.1825], ["N", 0.8333, 0.6667, 0.1825], ["N", 0.8333, 0.1667, 0.1825], ["Ga", 0.0, 0.5, 0.2249], ["Ga", 0.1667, 0.8333, 0.2249], ["Ga", 0.0, 0.0, 0.2249], ["Ga", 0.1667, 0.3333, 0.2249], ["Ga", 0.3333, 0.6667, 0.2249], ["Ga", 0.3333, 0.1667, 0.2249], ["Ga", 0.5, 0.5, 0.2249], ["Ga", 0.6667, 0.8333, 0.2249], ["Ga", 0.5, 0.0, 0.2249], ["Ga", 0.6667, 0.3333, 0.2249], ["Ga", 0.8333, 0.6667, 0.2249], ["Ga", 0.8333, 0.1667, 0.2249], ["N", 0.1667, 0.6667, 0.2387], ["N", 0.3333, 1.0, 0.2387], ["N", 0.1667, 0.1667, 0.2387], ["N", 0.3333, 0.5, 0.2387], ["N", 0.5, 0.8333, 0.2387], ["N", 0.5, 0.3333, 0.2387], ["N", 0.6667, 0.6667, 0.2387], ["N", 0.8333, 1.0, 0.2387], ["N", 0.6667, 0.1667, 0.2387], ["N", 0.8333, 0.5, 0.2387], ["N", 0.0, 0.8333, 0.2387], ["N", 1.0, 0.3333, 0.2387], ["H", 0.3333, 1.0, 0.2608], ["H", 0.1667, 0.1667, 0.2608], ["H", 0.3333, 0.5, 0.2608], ["H", 0.5, 0.8333, 0.2608], ["H", 0.6667, 0.6667, 0.2608], ["H", 0.6667, 0.1667, 0.2608], ["H", 0.8333, 0.5, 0.2608], ["H", 0.0, 0.8333, 0.2608], ["H", 1.0, 0.3333, 0.2608], ["Zr", 0.3591, 0.5533, 0.6759], ["O", 0.9898, 0.9782, 0.9568], ["Al", 0.3527, 0.0697, 0.8976], ["O", 0.2451, 0.7481, 0.8559], ["Al", 0.8784, 0.6692, 0.8874], ["O", 0.2599, 0.3815, 0.7451], ["O", 0.198, 0.377, 0.6476], ["Al", 0.0769, 0.9201, 0.7728], ["O", 0.3779, 0.2011, 0.9618], ["O", 0.3298, 0.3407, 0.9074], ["O", 0.5119, 0.5481, 0.6481], ["O", 0.1318, 0.9861, 0.6974], ["Zr", 0.9072, 0.091, 0.9337], ["Al", 0.5315, 0.1997, 0.9489], ["Zr", 0.7155, 0.4388, 0.7913], ["Zr", 0.6532, 0.8156, 0.8795], ["Al", 0.0408, 0.3159, 0.8305], ["O", 0.9602, 0.7375, 0.9206], ["Al", 0.0769, 0.6285, 0.8406], ["O", 0.0978, 0.9375, 0.8435], ["O", 0.5436, 0.3958, 0.869], ["O", 0.1269, 0.7279, 0.8074], ["Zr", 0.1714, 0.1417, 0.8249], ["O", 0.7226, 0.8334, 0.6419], ["O", 0.3231, 0.7196, 0.9599], ["O", 0.1779, 0.2989, 0.9607], ["O", 0.7053, 0.8062, 0.8127], ["Zr", 0.2857, 0.9199, 0.8286], ["O", 0.9886, 0.5498, 0.9603], ["O", 0.9706, 0.6252, 0.6955], ["O", 0.7655, 0.63, 0.9617], ["O", 0.5324, 0.631, 0.8558], ["Al", 0.5066, 0.1499, 0.6612], ["O", 0.0545, 0.4667, 0.8416], ["Zr", 0.4672, 0.5184, 0.7546], ["O", 0.3437, 0.1432, 0.6486], ["O", 0.3669, 0.29, 0.8201], ["O", 0.1698, 0.4554, 0.6999], ["Al", 0.2828, 0.6597, 0.8841], ["O", 0.025, 0.0072, 0.646], ["Al", 0.1727, 0.0052, 0.6604], ["O", 0.942, 0.6536, 0.8537], ["O", 0.5365, 0.1335, 0.6967], ["Al", 0.6461, 0.3427, 0.8895], ["O", 0.0118, 0.1578, 0.6942], ["O", 0.3993, 0.9518, 0.9121], ["O", 0.481, 0.9885, 0.8205], ["O", 0.6089, 0.7793, 0.9621], ["O", 0.3709, 0.1016, 0.859], ["O", 0.6351, 0.743, 0.7496], ["Zr", 0.1657, 0.1829, 0.7249], ["Zr", 0.0134, 0.3238, 0.6711], ["O", 0.617, 0.2766, 0.818], ["Al", 0.1754, 0.3279, 0.8895], ["O", 0.5294, 0.0476, 0.9624], ["O", 0.4537, 0.5705, 0.793], ["O", 0.0209, 0.2402, 0.9086], ["Al", 0.9475, 0.144, 0.7869], ["Al", 0.3317, 0.3236, 0.9452], ["O", 0.9643, 0.0151, 0.8099], ["O", 0.7986, 0.0225, 0.766], ["O", 0.6884, 0.3539, 0.9604], ["O", 0.1143, 0.2438, 0.8558], ["Al", 0.5781, 0.6308, 0.8199], ["Al", 0.6158, 0.6358, 0.9466], ["Zr", 0.676, 0.1236, 0.8361], ["O", 0.1061, 0.8022, 0.7516], ["O", 0.859, 0.3139, 0.6977], ["Al", 0.4825, 0.2687, 0.8408], ["O", 0.8413, 0.1675, 0.962], ["Al", 0.6866, 0.673, 0.6595], ["O", 0.9647, 0.4497, 0.646], ["Al", 0.8324, 0.5327, 0.9429], ["Al", 0.4065, 0.8399, 0.6686], ["O", 0.1144, 0.2725, 0.8006], ["Al", 0.7617, 0.8501, 0.7764], ["Zr", 0.8184, 0.466, 0.6756], ["O", 0.9049, 0.5155, 0.779], ["O", 0.5117, 0.2227, 0.9127], ["Zr", 0.7902, 0.1563, 0.7326], ["O", 0.3055, 0.8357, 0.6972], ["O", 0.1656, 0.8531, 0.6478], ["O", 0.8616, 0.1412, 0.6472], ["O", 0.1603, 0.6352, 0.9097], ["O", 0.2909, 0.5038, 0.88], ["O", 0.6901, 0.2387, 0.8697], ["O", 0.6602, 0.4338, 0.6997], ["Al", 0.4612, 0.4975, 0.8843], ["O", 0.5924, 0.6172, 0.9097], ["O", 0.8982, 0.8014, 0.7811], ["Zr", 0.899, 0.811, 0.8288], ["O", 0.3246, 0.6823, 0.6468], ["O", 0.986, 0.2687, 0.749], ["O", 0.481, 0.5729, 0.7099], ["O", 0.6927, 0.9759, 0.8568], ["O", 0.6501, 0.2998, 0.6462], ["O", 0.677, 0.225, 0.7515], ["Zr", 0.5555, 0.2733, 0.7256], ["Zr", 0.1263, 0.8016, 0.7083], ["O", 0.8666, 0.2048, 0.8149], ["O", 0.1573, 0.8359, 0.9599], ["O", 0.4581, 0.7618, 0.8974], ["O", 0.1925, 0.0299, 0.9123], ["O", 0.7292, 0.9773, 0.7075], ["O", 0.4894, 0.9911, 0.646], ["O", 0.4737, 0.4813, 0.9613], ["O", 0.3576, 0.2242, 0.7225], ["O", 0.165, 0.5902, 0.7527], ["O", 0.7577, 0.7709, 0.6912], ["Al", 0.1346, 0.4351, 0.7398], ["O", 0.781, 0.4954, 0.9058], ["Zr", 0.8541, 0.9812, 0.6736], ["Al", 0.1552, 0.6827, 0.944], ["Al", 0.0753, 0.6492, 0.7729], ["O", 0.2243, 0.0091, 0.7956], ["O", 0.8206, 0.7835, 0.8719], ["O", 0.7126, 0.9495, 0.9171], ["Zr", 0.4991, 0.8783, 0.9334], ["Al", 0.0782, 0.903, 0.9355], ["O", 0.794, 0.6109, 0.6457], ["Al", 0.6213, 0.7743, 0.7123], ["O", 0.7078, 0.5782, 0.8166], ["O", 0.5813, 0.4249, 0.7595], ["O", 0.5012, 0.7702, 0.6851], ["O", 0.0674, 0.0542, 0.7548]]}, "definitions": "The barrier for holes is the channel's valence edge less the insulator's, and that for electrons is the insulator's conduction edge less the channel's. By our own rule, the glass's valence edge passes over one filled level for every 20 anions, which in oxides usually puts it 0.2 to 0.7 eV under the highest, and with nitrogen can put it further. Its conduction edge passes over up to as many empty levels that are spread over fewer than ten atoms.", "run_times": ["r²SCAN and HSE06 on the channel's crystal (4 atoms): 11 s on 16 vCPUs (Intel Xeon).", "melt, quench and vibrations of the glass with PET-MAD, 6 runs (108 atoms): 985 to 3,198 s each on 4 vCPUs (AMD EPYC, Intel Xeon).", "r²SCAN relaxation of the glass in the DFT code, 6 runs (108 atoms): 69 to 282 s each on 16 vCPUs (AMD EPYC, Intel Xeon).", "levels of the glass in the DFT code, once with HSE06 and twice with dielectric-dependent PBE0, 6 runs (108 atoms): 236 to 320 s each on 16 vCPUs (AMD EPYC).", "melt and quench of the insulator on the channel with PET-MAD, 10 runs (293 atoms): 756 to 1,630 s each on 16 vCPUs (AMD EPYC, Intel Xeon).", "r²SCAN relaxation of the stack in the DFT code, 10 runs (383 atoms): 380 to 723 s each on 16 vCPUs (AMD EPYC, Intel Xeon)."]}